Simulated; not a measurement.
{"formula": "MgCu6Zn5", "space_group": "Cmmm", "property": "electric field gradients and quadrupole couplings", "method": {"name": "r²SCAN", "program": "dft", "known_error": "In our tests on 74 crystals, 83 quadrupole couplings of various elements lay typically 10% from the measured ones, and within 25% four times in five, though small ones can be far off."}, "notes": ["The gradients are for atoms at rest. Vzz is the tensor's principal value of largest size. A coupling is the size of eQVzz/h, for the isotope's tabulated quadrupole moment Q (Stone, IAEA, INDC(NDS)-0833, 2021). A site's number counts its element's sites in the structure's order."], "caution": "Some of these results are doubtful; see the notes after them.", "structure": {"cell": {"a": 4.168, "b": 12.504, "c": 5.895}, "sites": [["Mg", "2a", 0, 0, 0], ["Cu", "4l", 0, 0.5, 0.2608], ["Cu", "8n", 0, 0.1732, 0.2562], ["Zn", "2d", 0, 0, 0.5], ["Zn", "4i", 0, 0.3362, 0], ["Zn", "4j", 0, 0.3369, 0.5]], "relaxed_in": "r²SCAN", "starting_structure": "a calculated one from the Alexandria database"}, "values": {"sites": {"Mg": {"Vzz_1e21_V_per_m2": 0.17, "asymmetry": 0.03, "isotope": "25Mg", "quadrupole_coupling_size_MHz": 0.835, "highest_NQR_line_MHz": 0.25}, "Cu1": {"Vzz_1e21_V_per_m2": 0.8, "asymmetry": 0.35, "Vzz_axis": "along a", "isotope": "63Cu", "quadrupole_coupling_size_MHz": 4.25, "highest_NQR_line_MHz": 2.17}, "Cu2": {"Vzz_1e21_V_per_m2": 0.67, "asymmetry": 0.13, "Vzz_axis": "along its bonds to Mg and Zn", "isotope": "63Cu", "quadrupole_coupling_size_MHz": 3.54, "highest_NQR_line_MHz": 1.78}, "Zn1": {"Vzz_1e21_V_per_m2": 1.0, "asymmetry": 0.02, "isotope": "67Zn", "quadrupole_coupling_size_MHz": 2.96, "highest_NQR_line_MHz": 0.888}, "Zn2": {"Vzz_1e21_V_per_m2": -0.28, "asymmetry": 0.02, "isotope": "67Zn", "quadrupole_coupling_size_MHz": 0.839, "highest_NQR_line_MHz": 0.252}, "Zn3": {"Vzz_1e21_V_per_m2": -0.55, "asymmetry": 0.02, "isotope": "67Zn", "quadrupole_coupling_size_MHz": 1.61, "highest_NQR_line_MHz": 0.482}}}, "ground_state": {"method": "r²SCAN", "program": "dft", "energy_above_hull_meV_per_atom": 27, "magnetic_order": "none"}, "notes_on_the_results": {"notes": ["By Löwdin's projections, Cu1's d orbitals hold 9.83 electrons, and dxy + dx²−y² − (dxz + dyz)/2 − dz² is −0.01, with z along the axis of Vzz; Cu2's d orbitals hold 9.83 electrons, and dxy + dx²−y² − (dxz + dyz)/2 − dz² is 0.00, with z along the axis of Vzz. These counts move charge from anions to cations, so they compare only between sites with like neighbours, and to about 0.03 electron. A positive imbalance makes Vzz more positive, but uneven p orbitals, which aren't counted, often outweigh it.", "At Mg, Zn1, Zn2 and Zn3, a coarser mesh of k-points may change the gradient by up to a quarter, or by 0.04 × 10²¹ V/m² where it is small.", "The remaining notes are on the crystal's structure and ground state.", "The crystal's relaxation began in space group P2/m with 12 atoms in the primitive cell, and ended within 0.03 Å of the higher symmetry of space group Cmmm."]}, "run_times": {"this_property": ["r²SCAN single point with electric field gradients, 2 runs (12 atoms): 18 s (576 k-points) and 33 s (1,200 k-points) on 16 vCPUs (AMD EPYC).", "r²SCAN single point (12 atoms, 576 k-points): 33 s on 16 vCPUs (AMD EPYC).", "Together these used 22 vCPU-minutes."]}}